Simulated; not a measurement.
{"formula": "CsPuH2F6", "space_group": "C2/c", "property": "magnetic ground state among collinear orders", "method": {"name": "r²SCAN", "program": "dft", "known_error": "On compounds of Ce, Yb and the actinides in our tests, it told rightly whether a magnet has a net moment or is an antiferromagnet in 29 of 41, and gave moments to 30 of 43 that have no magnetic order."}, "notes": ["The moments are spins alone, and a site's is that within a sphere whose radius is about 0.4 of its atom's shortest bond.", "The values with spin–orbit coupling rest on a further run, with no atom moved and the spins started along c. All the others leave it out. A small change in an actinide's spin doesn't show that the coupling matters little.", "A partly filled 5f shell has several states in r²SCAN, and a calculation can end in one that is up to 0.1 eV per atom above the lowest, with another gap and another ranking of the magnetic orders.", "The moments on plutonium are the spins alone, without the orbital moment, which opposes the spin and is usually as large or larger. The real moments on plutonium, and their order, may be quite different, or they may vanish. With five 5f electrons plutonium's real moment is about 1 μB at most, and with six it is zero, so a larger spin here doesn't mean a larger real moment.", "r²SCAN puts the filled 5f levels of plutonium too high and the empty ones too low, so the real gap may be much wider than r²SCAN's, as it was by 1.5 to 2 eV in our tests of three dioxides.", "With spin–orbit coupling a gap in r²SCAN is usually too narrow, so it needn't be nearer the real one than the gap without."], "caution": "Some of these results are doubtful; see the notes after them.", "structure": {"cell": {"a": 8.914, "b": 9.826, "c": 7.277, "beta": 99.03}, "sites": [["Cs", "4e", 0, 0.1347, 0.25], ["Pu", "4e", 0, 0.5699, 0.25], ["H", "8f", 0.2119, 0.1386, 0.6648], ["F", "8f", 0.0612, 0.3859, 0.0683], ["F", "8f", 0.1669, 0.2513, 0.7019], ["F", "8f", 0.2424, 0.0397, 0.6206]], "relaxed_in": "r²SCAN", "starting_structure": "a calculated one from the Alexandria database"}, "values": {"magnetic_order": "antiferromagnetic", "kind_of_order_is_decided_in_this_method": true, "net_moment_μB_per_formula_unit": 0.0, "site_moments_μB": {"Pu": [4.43, -4.43]}, "with_spin_orbit": {"sizes_of_spin_moments_μB": {"Pu": 4.29}}, "without_it_on_the_same_k_points": {"sizes_of_spin_moments_μB": {"Pu": 4.43}}, "list_of_orders_from_another_structure_or_filling": [{"order": "the ground state's order (spins opposed in half of the Pu–Pu pairs at 3.91 Å, half at 6.35 Å and none at 6.62 Å)", "energy_meV_per_magnetic_atom": -4.2}, {"order": "spins opposed in half of the Pu–Pu pairs at 3.91 Å, all at 6.35 Å and half at 6.62 Å", "energy_meV_per_magnetic_atom": -4.1}, {"order": "spins opposed in half of the Pu–Pu pairs at 3.91 Å, half at 6.35 Å and all at 6.62 Å", "energy_meV_per_magnetic_atom": -4.1}, {"order": "spins opposed in all of the Pu–Pu pairs at 3.91 Å, half at 6.35 Å and half at 6.62 Å", "energy_meV_per_magnetic_atom": -1.4}, {"order": "parallel spins", "energy_meV_per_magnetic_atom": 0}]}, "ground_state": {"method": "r²SCAN", "program": "dft", "energy_above_hull_meV_per_atom": 63}, "notes_on_the_results": {"notes": ["By their coarse meshes of k-points, the list's energies can be several meV off.", "The runs in the list of orders had another structure, spin state or filling of the orbitals than the ground state, so their energies don't measure the coupling of its spins.", "Spins are opposed in half of the Pu–Pu pairs at 3.89 Å. The spins form (001) layers 3.6 Å apart, two up and two down.", "This is the lowest state found from ten collinear starts. The list's distances and energies, per Pu, are from rougher runs with fewer k-points, on the structure to which parallel spins first relaxed. With the two compared states relaxed and with the full k-points, this state lies 1.0 meV per Pu below parallel spins. The list leaves out further states, from −1.3 up.", "Parallel spins gain 32 meV per Pu by a distortion that changes the crystal's symmetry, to which an opposed order led, and the comparison allows for that. Much of that gain may come from another filling of the f orbitals, and not from the atoms' moves.", "In its magnetic order, a distortion strains the crystal by up to 0.7% and shifts atoms by up to 0.06 Å, which is averaged out in the structure that is given. Before that averaging, Pu has 8 F at 2.33 to 2.66 Å.", "The ground state's band edges weren't searched for again with spin–orbit coupling, so its gap with that may be too wide."]}}